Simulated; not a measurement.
{"formula": "SiP2S6", "space_group": "R3", "property": "spin–orbit splittings at the band edges", "method": {"name": "r²SCAN with spin–orbit coupling", "program": "dft", "known_error": "In our tests on 11 semiconductors with no atom heavier than tellurium, r²SCAN's split-off energies were typically 5% under the measured ones (in Carrier and Wei, arXiv:cond-mat/0403409), while its gaps are usually too narrow, and its spin splittings have had only one test against measurement (Sakano et al., arXiv:1205.3005)."}, "notes": ["The bands, and so the gap, were made self-consistent with spin–orbit coupling, with no atom moved.", "Coordinates of k are in the reciprocal axes of the conventional cell.", "The remaining notes are on the crystal's structure and ground state.", "The gap in r²SCAN+rVV10 is typically 20 to 30% too narrow, by our tests."], "structure": {"cell": {"a": 5.808, "c": 18.972}, "sites": [["Si", "3a", 0, 0, 0], ["P", "3a", 0, 0, 0.276], ["P", "3a", 0, 0, 0.3897], ["S", "9b", 0.0093, 0.3102, 0.0811], ["S", "9b", 0.0088, 0.6999, 0.9186]], "relaxed_in": "r²SCAN+rVV10", "starting_structure": "a calculated one from the Alexandria database"}, "values": {"r²SCAN_gap_without_the_coupling_eV": 1.96, "r²SCAN_gap_with_the_coupling_eV": 1.95, "valence_top_at": "near k = (0.63, −0.33, 0.96)", "conduction_bottom_at": "Γ", "valence_spin_splitting_meV": 6, "conduction_spin_splitting_meV": 0, "conduction_spin_splitting_coefficient_α_eV_Å": "under 0.05"}, "ground_state": {"method": "r²SCAN+rVV10", "program": "dft", "energy_above_hull_meV_per_atom": 41, "magnetic_order": "none"}, "notes_on_the_results": {"notes": ["Without the coupling, neither edge is a threefold level that lies clear of the other bands, so no split-off energy is given.", "Spins at the valence edge: the band's two branches lie 5.7 meV apart. The edge is a valley away from the k-points at which time reversal makes them meet, so it has no linear coefficient.", "Spins at the conduction edge: the band's two branches lie within 1 meV of each other. Near Γ they have no splitting that is linear in k, or one with a coefficient under 0.05 eV Å. The fit gives about 0.016, which is too small to be resolved here."]}, "run_times": {"this_property": ["r²SCAN single point, 2 runs (9 atoms): 6 s (4×4×4 k-mesh) and 11 s (245 k-points) on 4 vCPUs (AMD EPYC).", "r²SCAN single point with band energies, 4 runs (9 atoms, 4×4×4 k-mesh): from 7 s (bands at 15 k-points) to 12 s (bands at 55 k-points) on 4 vCPUs (AMD EPYC), summing to 37 s.", "r²SCAN+SOC single point with band energies (9 atoms, 4×4×4 k-mesh, with a search for the band edges over many further k-points): 14 s on 16 vCPUs (AMD EPYC).", "Together these used 7.3 vCPU-minutes."]}}